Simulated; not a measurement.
{"formula": "NaLiS", "space_group": "P4/nmm", "property": "effective masses", "method": {"name": "r²SCAN without spin–orbit coupling or phonons, as the bare bands' conductivity masses, averaged over each edge's carriers at 300 K", "program": "The DFT code and BoltzTraP2 26.3.1", "known_error": "In our tests against HSE06 with spin–orbit coupling, r²SCAN's mean masses were 8% off for the electrons of 12 semiconductors and 13% off for the holes of nine, which were mostly too light."}, "notes": ["A carrier's mass is the harmonic mean over directions.", "The distance to the next band is the least at one k-point, among the states within 0.1 eV of the edge.", "The remaining notes are on the crystal's structure and ground state.", "The gap in r²SCAN is typically 20 to 30% too narrow, by our tests."], "values": {"electron_mass_mₑ": 0.35, "electron_masses_by_direction_mₑ": {"in the ab plane": 0.36, "along c": 0.32}, "electron_density_of_states_mass_mₑ": 0.34, "effective_density_of_conduction_states_at_300_K_per_cm3": 5e+18, "conduction_bottom_at": "Γ", "distance_to_the_next_conduction_band_eV": 0.48, "hole_mass_mₑ": 1.2, "hole_masses_by_direction_mₑ": {"in the ab plane": 0.86, "along c": 4.0}, "hole_density_of_states_mass_mₑ": 4.4, "effective_density_of_valence_states_at_300_K_per_cm3": 2.3e+20, "valence_top_at": "Γ", "distance_to_the_next_valence_band_eV": 0.0}, "structure": {"origin_choice": 2, "cell": {"a": 4.011, "c": 6.495}, "sites": [["Na", "2c", 0.25, 0.25, 0.3509], ["Li", "2a", 0.75, 0.25, 0], ["S", "2c", 0.25, 0.25, 0.783]], "relaxed_in": "r²SCAN", "starting_structure": "a calculated one from the Materials Project"}, "ground_state": {"method": "r²SCAN", "program": "dft", "energy_above_hull_meV_per_atom": 0, "magnetic_order": "none"}, "notes_on_the_results": {"notes": ["Two bands meet at the valence top."]}, "run_times": {"this_property": ["r²SCAN single point with band energies, 6 runs (6 atoms, 96 k-points): from 5 s (bands at 63 k-points) to 7 s (bands at 320 k-points) on 4 vCPUs (AMD EPYC), summing to 36 s.", "BoltzTraP2, band interpolation and Boltzmann transport (6 atoms, 4 bands, 627 irreducible k-points): 24 s on 4 vCPUs (Intel Xeon).", "Together these used 4.0 vCPU-minutes."]}}